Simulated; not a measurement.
{"property": "core-level binding energies and their shifts (XPS)", "surface": "bare Ge(100), with buckled dimers (p(2×2))", "species": "CF3COOH (trifluoroacetic acid), adsorbed whole. 1 of its O is bonded to 1 Ge of the surface; 1 of its C is bonded to 1 Ge of the surface.", "structure_from": "r²SCAN+rVV10 in our DFT code relaxed it, after a search with a learned potential. It's the lowest structure found in which the adsorbate stays whole, and its reactions, which may lead lower, weren't searched for. In that functional it lies at -0.96 eV from the clean slab and the free adsorbate.", "series": ["Core levels after adsorption of the carboxylic acids, RCOOH, on bare Ge(100), with buckled dimers (p(2×2)), changing the group R"], "slab": "The slab was cut from the bulk crystal, with 7 atomic layers and an H-capped back. The lowest 2 layers and their H are held. Here its cell has 56 Ge, 17 H, 2 O, 2 C and 3 F in all, on 1.28 nm², which makes 0.78 of the added species per nm². The p(2×2) buckling stands in for the real face's closely related c(4×2).", "definition": "A binding energy is the energy that takes one electron out of that atom's core shell, with the other electrons relaxed and the nuclei held, as in the main line of an X-ray photoelectron spectrum (XPS). It counts from the clean face's vacuum level, with the substrate's own lines held where they are on the clean face, as spectra are aligned in practice. A measured spectrum counts from the sample's Fermi level, and so lies several eV lower, so it's the distances between the lines here, the substrate's included, that compare with one. A shift is this line less the other, so that a positive one is a higher binding energy. Its initial-state part is the change in the depth of the shell's Kohn–Sham level without a hole, and its final-state part is the rest, which is negative where the hole is better screened. Satellites, multiplets and vibrations are left out.", "method": "Plane-wave PAW DFT in VASP 6.6.1, in r²SCAN, HSE06 and PBEsol, all on that one structure, with a cutoff of 450 eV, real-space projectors, Gaussian smearing of 0.05 eV, a shifted 2×2 mesh, and the Coulomb kernel cut off across the vacuum. The PAW files are Ge_d, H, O, C and F. Each energy is the difference of two self-consistent total energies, with and without the hole (ΔSCF). The hole is spherical and has no spin, and the rest of the core is frozen. The runs have no spin. The electron leaves the slab. Our own classical correction turns the thin slab, with a hole in every cell, into a thick solid with one hole. It treats the hole as a charge in a layered dielectric (after Komsa and Pasquarello, Phys. Rev. Lett. 110, 095505, 2013), whose permittivity is the slab's own answer to a field in r²SCAN. With a hole the bands' fillings are held, with few or no empty bands, so VASP's warnings of too few bands and of their order are expected. The energy is minimised until a step gains under 3 meV, or for at most 16 steps (twice, if those still gain over 30), in PBEsol from the ground state's orbitals, and then in each other functional from the last one's. That aims at the state which grows out of the ground state, though where the hole pulls an empty level down, electrons can drift into it. Ge's 3d shell is in the valence, so a hole in its 3p shell stands in for one in 3d. HSE06 took one point of that mesh, plus r²SCAN's change from there to the whole mesh. Charges are Bader's, from critic2, and count the hole's own. They're only a rough guide to a shift, since a hole makes its atom's basin swell, and the border between two atoms of one element moves easily. So a species' gain of Bader electrons overstates what the hole draws from the slab, most of all where its atom is bonded to the surface. A bond here is a distance within about 0.4 Å of the sum of two covalent radii.", "scale": "The calculation gives only differences, so each functional is made to match one measured line of each element, which no shift depends on: O 1s at 539.9 eV in H2O gas (as given by Ozaki et al., 2016); C 1s at 290.84 eV in CH4 gas (as given by Wang and Chong, 2025); F 1s at 694.31 eV in HF gas (as given by Beach, 1985); Ge 3d5/2 at 36.85 eV in GeH4 gas (our estimate from the unresolved doublet's 36.9 eV in Perry and Jolly, 1973, on a later calibration).", "known_errors": "Our lab check was on bare and ended faces of Si, Ge, diamond and SiC, small organic molecules on Si and Ge, and bare III–V faces. r²SCAN missed 31 measured shifts between two lines of one element in one sample by 0.12 eV on average, or 25% of their mean size (HSE06 by 0.12 eV and PBEsol by 0.14 eV), and by 0.6 at most, and had the right sign in 24 of the 25 of 0.2 eV or more. It missed 6 distances between lines of unlike elements by 0.17 eV on average, or 0.06% (HSE06 by 0.16 eV and PBEsol by 0.24 eV), and by 0.3 at most. In a change of those from one species or surface to another it missed by 0.23 eV, or 25% of the changes' mean size. That met our own marks. On the molecules by which we chose the PAW files, r²SCAN's shifts differed on average from those of all-electron PySCF, whose whole core relaxes, by 0.03 eV for O (2%; 8 molecules; 0.05 eV in the final-state part alone), 0.05 eV for C (1%; 10 molecules; 0.03 eV in the final-state part alone), 0.03 eV for F (3%; 8 molecules; 0.01 eV in the final-state part alone) and 0.04 eV for Ge (1%; 5 molecules; 0.10 eV in the final-state part alone). In tests on a few insulators and semiconductors, a line moved by 0.03 eV on average and 0.16 at most with the holes twice as far apart, at the same coverage (21 holes, in PBEsol); by 0.03 eV on average and 0.10 at most with a thicker slab (9 holes, in PBEsol); by 0.01 eV on average and 0.08 at most with a finer k-mesh (15 holes, in PBEsol); by 0.03 eV on average and 0.13 at most with a cutoff of 600 eV and exact projectors (9 holes, in r²SCAN). No shift of a surface species from a free molecule was checked against measurements, and such a one also has the error of the face's vacuum level. The lines are for this coverage, and include the field of the species in the other cells. In three PBEsol tests outside metals, a quarter of the coverage moved a line by 0.14 to 0.37 eV, or 14 to 27% of the species' change to the vacuum level. A line also depends on its structure: bonds 0.02 Å shorter moved one molecule's Hf 4f by 0.22 eV.", "substrate": {"about": "Its own lines are of a hole on one atom near the clean slab's middle, which is only 4 Å under its outermost atoms, moved by their initial-state shifts to the mean of that element's atoms there.", "binding_energy_eV": {"Ge 3d5/2": {"r²SCAN": 33.8, "HSE06": 33.82, "PBEsol": 33.82}}, "standard_deviation_of_those_atoms'_levels_in_r²SCAN_eV": {"Ge": 0.07}, "electronic_permittivity_in_the_slab's_middle_in_r²SCAN": 16.6, "change_of_the_vacuum_level_from_the_clean_face's_in_r²SCAN_eV": 0.35}, "lines": [{"line": "O 1s", "atom": "O1", "which_is": "O in CF3COOH, bonded to C, and to Ge of the surface", "atoms_like_it_with_itself": 1, "bond_lengths_ang": {"C": [1.38], "surface Ge": [1.89]}, "height_over_the_clean_face's_outermost_heavy_atom_ang": 1.2, "binding_energy_eV": {"r²SCAN": 535.69, "HSE06": 535.61, "PBEsol": 535.79}, "shifts": [{"from": "free CF3COOH's O bonded to C", "eV": {"HSE06": -3.89, "PBEsol": -3.7}, "initial-state_part_in_r²SCAN_eV": -0.58, "final-state_part_in_r²SCAN_eV": -3.19}], "in_r²SCAN": {"bader_charge_without_and_with_the_hole_e": [-1.17, -0.71], "species'_gain_of_bader_electrons_with_the_hole": 0.46, "correction_for_the_hole's_images_already_included_eV": 2.42}}, {"line": "C 1s", "atom": "C2", "which_is": "C in CF3COOH, bonded to 2 O and C, and to Ge of the surface", "atoms_like_it_with_itself": 1, "bond_lengths_ang": {"O": [1.38, 1.4], "C": [1.53], "surface Ge": [2.07]}, "height_over_the_clean_face's_outermost_heavy_atom_ang": 1.3, "binding_energy_eV": {"r²SCAN": 291.55, "HSE06": 291.61, "PBEsol": 291.56}, "shifts": [{"from": "free CF3COOH's C bonded to 2 O and C", "eV": {"r²SCAN": -4.85, "HSE06": -5.05, "PBEsol": -4.69}, "initial-state_part_in_r²SCAN_eV": -1.27, "final-state_part_in_r²SCAN_eV": -3.58}], "in_r²SCAN": {"bader_charge_without_and_with_the_hole_e": [0.95, 0.0], "species'_gain_of_bader_electrons_with_the_hole": 0.58, "correction_for_the_hole's_images_already_included_eV": 2.45}}, {"line": "F 1s", "atom": "F3", "which_is": "F in CF3COOH, bonded to C", "atoms_like_it_with_itself": 3, "bond_lengths_ang": {"C": [1.34]}, "height_over_the_clean_face's_outermost_heavy_atom_ang": 2.5, "binding_energy_eV": {"r²SCAN": 692.36, "HSE06": 692.33, "PBEsol": 692.31}, "shifts": [{"from": "free CF3COOH's F bonded to C", "eV": {"r²SCAN": -2.21, "HSE06": -2.29, "PBEsol": -2.23}, "initial-state_part_in_r²SCAN_eV": -0.64, "final-state_part_in_r²SCAN_eV": -1.57}], "in_r²SCAN": {"bader_charge_without_and_with_the_hole_e": [-0.67, 0.06], "species'_gain_of_bader_electrons_with_the_hole": 0.23, "range_of_the_like_atoms'_initial-state_shifts_from_this_one_eV": [-0.04, 0.07], "correction_for_the_hole's_images_already_included_eV": 2.86}}, {"line": "O 1s", "atom": "O4", "which_is": "O in CF3COOH, bonded to H and C", "atoms_like_it_with_itself": 1, "bond_lengths_ang": {"H": [0.97], "C": [1.4]}, "height_over_the_clean_face's_outermost_heavy_atom_ang": 1.7, "binding_energy_eV": {"r²SCAN": 537.44, "HSE06": 537.38, "PBEsol": 537.42}, "shifts": [{"from": "free CF3COOH's O bonded to H and C", "eV": {"r²SCAN": -3.92, "HSE06": -4.0, "PBEsol": -3.9}, "initial-state_part_in_r²SCAN_eV": -1.63, "final-state_part_in_r²SCAN_eV": -2.29}], "in_r²SCAN": {"bader_charge_without_and_with_the_hole_e": [-1.18, -0.71], "species'_gain_of_bader_electrons_with_the_hole": 0.34, "correction_for_the_hole's_images_already_included_eV": 2.59}}, {"line": "C 1s", "atom": "C5", "which_is": "C in CF3COOH, bonded to 3 F and C", "atoms_like_it_with_itself": 1, "bond_lengths_ang": {"F": [1.34, 1.34, 1.35], "C": [1.53]}, "height_over_the_clean_face's_outermost_heavy_atom_ang": 2.4, "doubt": "Its energy was slow to settle, probably as electrons drifted into a level that the hole pulls down. So every functional's value may include some or all of that transfer, and a measured line may be split, or lie higher. ", "binding_energy_eV": {"r²SCAN": 296.2, "HSE06": 296.4, "PBEsol": 296.01}, "shifts": [{"from": "free CF3COOH's C bonded to 3 F and C", "eV": {"r²SCAN": -2.93, "HSE06": -2.98, "PBEsol": -2.91}, "initial-state_part_in_r²SCAN_eV": -0.9, "final-state_part_in_r²SCAN_eV": -2.03}], "in_r²SCAN": {"bader_charge_without_and_with_the_hole_e": [1.84, 0.86], "species'_gain_of_bader_electrons_with_the_hole": 0.35, "correction_for_the_hole's_images_already_included_eV": 2.72}}, {"line": "Ge 3d5/2", "atom": "Ge6", "which_is": "surface Ge bonded to 3 Ge, and to C of the species", "atoms_like_it_with_itself": 1, "bond_lengths_ang": {"Ge": [2.43, 2.44, 2.46], "species C": [2.07]}, "height_over_the_clean_face's_outermost_heavy_atom_ang": -0.6, "binding_energy_eV": {"r²SCAN": 33.77, "HSE06": 33.83, "PBEsol": 33.8}, "shifts": [{"from": "the substrate's own line", "eV": {"r²SCAN": -0.02, "HSE06": 0.01, "PBEsol": -0.02}, "initial-state_part_in_r²SCAN_eV": -0.12, "final-state_part_in_r²SCAN_eV": 0.1}], "in_r²SCAN": {"bader_charge_without_and_with_the_hole_e": [0.28, -0.04], "correction_for_the_hole's_images_already_included_eV": 2.21}}, {"line": "Ge 3d5/2", "atom": "Ge7", "which_is": "surface Ge bonded to 3 Ge, and to O of the species", "atoms_like_it_with_itself": 1, "bond_lengths_ang": {"Ge": [2.45, 2.45, 2.46], "species O": [1.89]}, "height_over_the_clean_face's_outermost_heavy_atom_ang": -0.7, "binding_energy_eV": {"r²SCAN": 34.02, "HSE06": 34.07, "PBEsol": 34.03}, "shifts": [{"from": "the substrate's own line", "eV": {"r²SCAN": 0.22, "HSE06": 0.25, "PBEsol": 0.2}, "initial-state_part_in_r²SCAN_eV": 0.02, "final-state_part_in_r²SCAN_eV": 0.2}], "in_r²SCAN": {"bader_charge_without_and_with_the_hole_e": [0.48, 0.27], "correction_for_the_hole's_images_already_included_eV": 2.2}}], "agreement_of_the_functionals": {"shifts_whose_sign_they_agree_on": 6, "shifts_whose_sign_they_disagree_on": 0, "other_shifts_within_0.1_eV_of_zero_in_one_or_more": 1, "their_mean_span": "0.13 eV, or 5% of the shifts' mean size"}, "clean_face's_top_atoms'_binding_energies_in_r²SCAN_eV": ["Ge bonded to 3 Ge, 0.0 Å deep: 33.29", "Ge bonded to 4 Ge, 1.6 Å deep: 33.65", "Ge bonded to 3 Ge, 0.8 Å deep: 33.86"], "structure": {"about": "In Å, with z along the outward normal. The atoms with lines are numbered, and the rest of the species and the slab's nearest atoms follow.", "cell_ang": [[11.313, 0.0, 0.0], [0.0, 11.313, 0.0], [0.0, 0.0, 24.0]], "atoms": ["O1 0.00 0.00 0.00", "C2 -1.12 0.78 0.15", "F3 -1.90 2.72 1.27", "O4 -2.25 0.05 0.55", "C5 -0.84 1.90 1.15", "Ge6 -1.49 1.43 -1.78", "Ge7 0.26 -0.29 -1.85", "F -0.57 1.41 2.38", "F 0.21 2.64 0.76", "H -1.93 -0.63 1.17", "Ge -3.46 0.55 -2.89", "Ge -0.58 3.42 -2.86", "Ge -0.81 -2.28 -2.81", "Ge 2.25 0.78 -2.80", "Ge 1.55 4.16 -1.97", "Ge 0.81 2.01 -4.39", "Ge -2.04 -0.85 -4.40", "Ge -2.46 -3.23 -1.16", "Ge 3.21 2.43 -1.15", "Ge -4.20 -1.57 -1.97"]}, "run_times": ["the ground state of a slab in VASP, in PBEsol and then r²SCAN, with its answer to a field (80 atoms): 1,177 s on 16 vCPUs (Intel Xeon).", "the ground state of a slab in VASP, in PBEsol and then r²SCAN and then HSE06 (80 atoms): 2,828 s on 16 vCPUs (AMD EPYC).", "a core hole of a slab in VASP, in PBEsol and then r²SCAN, 7 runs (80 atoms): 417 to 878 s each on 16 vCPUs (AMD EPYC, Intel Xeon).", "a core hole of a slab in VASP, in PBEsol and then r²SCAN and then HSE06, 7 runs (80 atoms): 1,488 to 2,117 s each on 16 vCPUs (AMD EPYC, Intel Xeon)."]}